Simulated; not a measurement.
{"formula": "Sr7Zr(BO3)6", "space_group": "R-3", "property": "point defect", "of": {"defect": "Al on Zr's site"}, "method": {"name": "r²SCAN supercell at one k-point, searched from several starting structures in PBEsol, relaxed in VASP, given its energies by single points in our DFT code, corrected for its size, and set against HSE06's band edges", "program": "VASP 6.6.1 for the supercells' structures, with our DFT code for their energies, our DFT code for the band edges and the permittivity, and pydefect 0.10.1 for the correction", "known_error": "Twenty-four acceptors' levels were 0.26 eV from measured ones on average, and mostly too deep, and localised holes were up to 0.8 eV too deep; formation energies were 0.5 eV off for Schottky and Frenkel pairs, nearly all in halides, and a like calculation of neutral oxygen vacancies was 0.8 eV off. All those tests but the oxygen vacancies' had VASP's energies for the supercells, and not our DFT code's. The cells weren't relaxed again in our DFT code, which would usually change the energies only slightly. A capture's relaxation and emission peak are more sensitive to that."}, "notes": ["Charges from +1 to −1 were calculated, in a supercell of 64 atoms whose images lie 9.6 Å apart. There, at one mean-value k-point, away from Γ, VASP relaxed nine defect structures with PBEsol, and then, with r²SCAN, the best at each charge that the defect held. A relaxation stops, often at its first step in the second functional, once it is predicted to gain under 4 meV more in the first or 8 meV in the second, and that gain is counted. One that runs out of steps may have up to 50 meV left. The size correction (after Kumagai and Oba) uses a static permittivity of 10.5 to 11.0 by axis.", "The remaining notes are on the crystal's structure and ground state.", "The gap in r²SCAN is typically 20 to 30% too narrow, by our tests."], "caution": "Some of these results are doubtful; see the notes after them.", "structure": {"cell": {"a": 12.511, "c": 9.448}, "sites": [["Sr", "3a", 0, 0, 0], ["Sr", "18f", 0.0415, 0.4618, 0.3177], ["Zr", "3b", 0, 0, 0.5], ["B", "18f", 0.055, 0.1997, 0.2426], ["O", "18f", 0.0093, 0.7441, 0.7973], ["O", "18f", 0.0423, 0.1575, 0.3837], ["O", "18f", 0.0501, 0.8678, 0.1564]], "relaxed_in": "r²SCAN", "starting_structure": "a calculated one from the Materials Cloud three-dimensional crystals database, as copied in the data set Massive Atomic Diversity"}, "values": {"host_band_gap_eV": 5.86, "stable_charges": [0, -1], "further_charges_may_be_stable": true, "transition_levels": [{"charges": "0/-1", "above_valence_band_eV": 1.71, "below_conduction_band_eV": 4.15, "kind": "hole localised at the defect"}], "formation_energy_with_fermi_level_at_valence_band_top_eV": {"0": 0.82, "-1": 2.53}, "formation_energy_with_fermi_level_in_mid_gap_eV": -0.4, "growth_for_these_energies": {"favours_the_defect": "most", "chemical_potentials_from_elements_at_0_K_eV": {"Al": -6.64, "Zr": -9.09}, "in_equilibrium_with": ["O₂ gas at 1000 K and 1 bar", "solid Sr₃(BO₃)₂ from the Materials Project", "solid SrAl₁₂O₁₉ from the Materials Project", "solid SrAlB₃O₇ (structure by analogy)"]}, "unpaired_electrons": {"0": 1, "-1": 0}, "capture_of_a_carrier": {"charge_before": 0, "captures": "electron", "zero_phonon_line_eV": 4.15, "relaxation_energy_eV": 1.35, "mean_phonon_energy_meV": 78, "huang_rhys_factor": 17.2, "classical_barrier_to_nonradiative_capture_eV": 1.45, "emission_peak_if_radiative_eV": 2.8, "emission_width_at_300_K_eV": 0.8}}, "ground_state": {"method": "r²SCAN", "program": "our DFT code", "energy_above_hull_meV_per_atom": 0, "magnetic_order": "none"}, "notes_on_the_results": {"notes": ["Aligned by the mean electrostatic potential, HSE06's valence-band top lies 0.83 eV below r²SCAN's, and its conduction-band bottom 0.36 eV above r²SCAN's, whose gap is 4.67 eV with the supercell's settings. Unless it is said below, a deep level stays put while those edges move, so its depth changes by that edge's shift.", "The formation energies and levels are from single points in our DFT code with r²SCAN, at the same k-point, on the structures that VASP relaxed: the perfect cell's and the defect's at charges of +1, 0 and −1, and also as the trapped hole distorts it. The elements' energies are our DFT code's too, as the chemical potentials are. The structures, the spins, the orbitals that decide which states count and the relaxation that follows a capture are VASP's. So are r²SCAN's own gap and band edges above, and the energy by which the perfect crystal traps a carrier, which therefore compares only roughly with the energies here.", "At the level (0/−1) the hole is localised on a pair of O that were 2.41 Å apart. Its energy is taken from the orbital that it empties, in the distorted cell with that orbital filled, since r²SCAN would spread it out, and moves with the valence-band top from r²SCAN to HSE06. It isn't known whether the defect can turn positive, since no starting structure put a second hole into the first one's distortion.", "At a charge of −1, it has 6 O at 1.94 Å, where Zr had 6 O at 2.08 Å. At a charge of 0 the defect has the localised hole. It is shared by two O, which close from 2.41 to 2.21 Å and hold 53% and 38% of its orbital.", "At a charge of 0 the defect can capture an electron from the conduction-band bottom, which frees 4.15 eV. The atoms then move, by 3.2 amu^½ Å in mass-weighted distance, and give 1.35 eV to phonons, so the emission peaks at 2.80 eV. Of that relaxation, 0.43 eV is the correction for the cell's size, mostly for the ions' polarisation beyond it. The motion and its forces are only those within the cell. By the forces that set off that motion, the phonons' mean energy is 78 meV, and so the Huang–Rhys factor is 17. That makes the band 0.77 eV wide at half its height in the cold, and 0.80 eV at 300 K. The two states' parabolas cross 1.5 eV up, which is the classical barrier to capture without light. Any error in HSE06's gap passes into these energies. Stiff modes rule the phonons' mean energy, so the Huang–Rhys factor is a lower bound. The electron is taken from its band's edge, though by this method it first traps itself in this crystal, by 1.13 eV, which would lower the zero-phonon line by as much. In our tests in GaN, this method's emission peaks were 0.15 to 0.9 eV too low.", "By this method a hole also traps itself in the perfect crystal, by 1.04 eV, so no more than the rest of its depth binds it to the defect.", "O₂ is taken as no richer than at 1000 K and 1 bar, and all else is at 0 K. With the Fermi level less than 3.33 eV below the conduction-band bottom its energy is below zero, so it would form until it had pushed the Fermi level back.", "Only the nearest neighbours are listed, so longer bonds may be left out. HSE06 often makes so wide a gap too narrow, by a few tenths of an eV or, in the widest, by over 2 eV, so levels may lie further from one edge or both than is given, and one just inside the true gap may be missed. The edges' error also passes into the formation energies of charged states, and of those with a shallow or localised carrier."]}, "run_times": {"this_property": ["Our DFT code, r²SCAN single point (32 atoms, 3×3×3 k-mesh): 14 s on 4 vCPUs (AMD EPYC).", "Our DFT code, HSE06 single point with band energies (32 atoms, 3×3×3 k-mesh, bands at 1 k-point): 97 s on 16 vCPUs (AMD EPYC).", "Our DFT code, r²SCAN single point with band energies (32 atoms, 54 k-points, bands at 4 k-points): 9 s on 16 vCPUs (AMD EPYC).", "Our DFT code, r²SCAN DFPT Γ-point phonons, permittivity and Born charges with their ground state (32 atoms, 3×3×3 k-mesh, further k-points of its own for the field's response): 60 s on 16 vCPUs (AMD EPYC).", "pydefect, finite-size charge corrections, 17 runs: 2 to 3 s each on 4 vCPUs, summing to 36 s.", "Our DFT code, r²SCAN single point, 5 runs (64 atoms, 1 k-point): from 16 s to 43 s (spin-polarised) on 4 vCPUs (Intel Xeon), summing to 2.2 min.", "Our DFT code, r²SCAN single point with band energies (32 atoms, 54 k-points, bands at 12 k-points): 23 s on 4 vCPUs (Intel Xeon).", "Its runs, timed or not, include those on the perfect crystal, and any on an element, but not those behind its hull of competing phases."]}}